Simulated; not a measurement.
{"series": "Core levels after a step on hydroxylated monoclinic HfO₂(-111), with 2.3 terminal OH and 2.3 bridging OH per nm²: RuL₂ binds at O–H and loses L as HL", "what_changes": "the ligand L", "about": "These values are gathered from the members' own records, and the series may have further members that aren't given here. A pair of members is compared in the methods that have both. The methods disagree on it if two put it in opposite orders, each by more than any stated margin, and it's otherwise too close to tell if one is within that margin. Signs are counted likewise. A percentage is null where the mean size is within the margin. Agreement between methods doesn't show that they're right.", "quantities": [{"quantity": "Ru 3d5/2 binding energy from the clean face's vacuum level, in eV", "methods_and_checks": ["Plane-wave PAW DFT in VASP 6.6.1, as the difference of total energies with and without a core hole, corrected on a surface for the hole's periodic images. Each functional takes the same structure, which r²SCAN+rVV10 in our DFT code relaxed, mostly from a learned potential's proposal. Each element's binding energies are tied to one measured line, so the functionals' agreement on their size shows little, and it's their changes between members that test them. The runs have a frozen core, and on our test molecules r²SCAN's 2p shifts of Al, Si, P and S were on average 6 to 7% larger than all-electron PySCF's, by up to 0.6 eV, and some metals' were off by as large a share or more. A small shift whose initial- and final-state parts nearly cancel can be off by a larger one. A member with unlike atoms of an element gives the sort that its note names. Unless the quantity names an element, that atom can be of another element from one member to the next, as the one that binds comes first. Outside metals each face has its own zero, its vacuum level, so a change of binding energy between faces includes that of their potentials, and spectra wouldn't show it as it stands. Members can differ in their site and coverage, and their own records have the known errors."], "members": [{"member": "Cp", "note": "3d5/2 of Ru in C5H5Ru, bonded to 5 C, and to 3 O and Hf of the surface; its sort is unchecked against measurements", "r²SCAN": 285.94, "HSE06": 286.04, "PBEsol": 285.78}, {"member": "EtCp", "note": "3d5/2 of Ru in C7H9Ru, bonded to 5 C, and to 3 O and Hf of the surface; its sort is unchecked against measurements", "r²SCAN": 285.78, "HSE06": 285.87, "PBEsol": 285.62}], "agreement": {"margin": 0.1, "all methods": {"on_each_member's_sign": {"agree": 2, "disagree": 0}, "on_each_pair's_order": {"agree": 1, "disagree": 0}}, "HSE06 against r²SCAN": {"on_each_member's_sign": {"agree": 2, "disagree": 0}, "on_each_pair's_order": {"agree": 1, "disagree": 0}, "mean_difference": 0.095, "mean_absolute_difference_as_percent_of_the_mean_size": 0.0, "mean_absolute_difference_in_changes_between_members_as_percent_of_their_mean_size": 6.2}, "PBEsol against r²SCAN": {"on_each_member's_sign": {"agree": 2, "disagree": 0}, "on_each_pair's_order": {"agree": 1, "disagree": 0}, "mean_difference": -0.16, "mean_absolute_difference_as_percent_of_the_mean_size": 0.1, "mean_absolute_difference_in_changes_between_members_as_percent_of_their_mean_size": 0.0}}}, {"quantity": "C 1s binding energy from the clean face's vacuum level, in eV", "methods_and_checks": ["Plane-wave PAW DFT in VASP 6.6.1, as the difference of total energies with and without a core hole, corrected on a surface for the hole's periodic images. Each functional takes the same structure, which r²SCAN+rVV10 in our DFT code relaxed, mostly from a learned potential's proposal. Each element's binding energies are tied to one measured line, so the functionals' agreement on their size shows little, and it's their changes between members that test them. The runs have a frozen core, and on our test molecules r²SCAN's 2p shifts of Al, Si, P and S were on average 6 to 7% larger than all-electron PySCF's, by up to 0.6 eV, and some metals' were off by as large a share or more. A small shift whose initial- and final-state parts nearly cancel can be off by a larger one. A member with unlike atoms of an element gives the sort that its note names. Unless the quantity names an element, that atom can be of another element from one member to the next, as the one that binds comes first. Outside metals each face has its own zero, its vacuum level, so a change of binding energy between faces includes that of their potentials, and spectra wouldn't show it as it stands. Members can differ in their site and coverage, and their own records have the known errors."], "members": [{"member": "Cp", "note": "1s of C in C5H5Ru, bonded to H, 2 C and Ru; its sort is unchecked against measurements", "r²SCAN": 290.0, "HSE06": 290.11, "PBEsol": 290.06}, {"member": "EtCp", "note": "1s of C in C7H9Ru, bonded to H, 2 C and Ru; its sort is unchecked against measurements", "r²SCAN": 289.77, "HSE06": 289.89, "PBEsol": 289.82}], "agreement": {"margin": 0.1, "all methods": {"on_each_member's_sign": {"agree": 2, "disagree": 0}, "on_each_pair's_order": {"agree": 1, "disagree": 0}}, "HSE06 against r²SCAN": {"on_each_member's_sign": {"agree": 2, "disagree": 0}, "on_each_pair's_order": {"agree": 1, "disagree": 0}, "mean_difference": 0.115, "mean_absolute_difference_as_percent_of_the_mean_size": 0.0, "mean_absolute_difference_in_changes_between_members_as_percent_of_their_mean_size": 4.3}, "PBEsol against r²SCAN": {"on_each_member's_sign": {"agree": 2, "disagree": 0}, "on_each_pair's_order": {"agree": 1, "disagree": 0}, "mean_difference": 0.055, "mean_absolute_difference_as_percent_of_the_mean_size": 0.0, "mean_absolute_difference_in_changes_between_members_as_percent_of_their_mean_size": 4.3}}}, {"quantity": "shift from the substrate's own line, of a surface atom that the species has changed, in eV", "methods_and_checks": ["Plane-wave PAW DFT in VASP 6.6.1, as the difference of total energies with and without a core hole, corrected on a surface for the hole's periodic images. Each functional takes the same structure, which r²SCAN+rVV10 in our DFT code relaxed, mostly from a learned potential's proposal. Each element's binding energies are tied to one measured line, so the functionals' agreement on their size shows little, and it's their changes between members that test them. The runs have a frozen core, and on our test molecules r²SCAN's 2p shifts of Al, Si, P and S were on average 6 to 7% larger than all-electron PySCF's, by up to 0.6 eV, and some metals' were off by as large a share or more. A small shift whose initial- and final-state parts nearly cancel can be off by a larger one. A member with unlike atoms of an element gives the sort that its note names. Unless the quantity names an element, that atom can be of another element from one member to the next, as the one that binds comes first. Outside metals each face has its own zero, its vacuum level, so a change of binding energy between faces includes that of their potentials, and spectra wouldn't show it as it stands. Members can differ in their site and coverage, and their own records have the known errors."], "members": [{"member": "Cp", "note": "4f7/2 of surface Hf bonded to 6 O, and to Ru of the species; its sort is unchecked against measurements", "r²SCAN": -0.33, "HSE06": -0.29, "PBEsol": -0.3}, {"member": "EtCp", "note": "4f7/2 of surface Hf bonded to 6 O, and to Ru of the species; its sort is unchecked against measurements", "r²SCAN": -0.35, "HSE06": -0.31, "PBEsol": -0.32}], "agreement": {"margin": 0.1, "all methods": {"on_each_member's_sign": {"agree": 2, "disagree": 0}, "on_each_pair's_order": {"agree": 0, "disagree": 0, "too_close_to_tell": 1}}, "HSE06 against r²SCAN": {"on_each_member's_sign": {"agree": 2, "disagree": 0}, "on_each_pair's_order": {"agree": 0, "disagree": 0, "too_close_to_tell": 1}, "mean_difference": 0.04, "mean_absolute_difference_as_percent_of_the_mean_size": 11.8, "mean_absolute_difference_in_changes_between_members_as_percent_of_their_mean_size": null}, "PBEsol against r²SCAN": {"on_each_member's_sign": {"agree": 2, "disagree": 0}, "on_each_pair's_order": {"agree": 0, "disagree": 0, "too_close_to_tell": 1}, "mean_difference": 0.03, "mean_absolute_difference_as_percent_of_the_mean_size": 8.8, "mean_absolute_difference_in_changes_between_members_as_percent_of_their_mean_size": null}}}]}